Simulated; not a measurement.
{"material": "amorphous SiO₂/largely crystalline HfO₂ with an oxide layer of Ca, at 3.6×10¹⁴ cations/cm²", "family": "thinner and thicker dipole layers between amorphous silica and largely crystalline hafnia", "design": {"dopant": "Ca", "codopant": null, "share": 50, "cations": 4}, "added_cations_1e14_per_cm2": {"Ca": 3.63}, "method": "Learned potentials made this structure. NEP89 quenched the two films, and PET-MAD relaxed them, and then, with every mass set to 25 u, melted the middle of the stack at 5000 K, held it at 3200 K for 4.5 ps, cooled it to 1400 K in 9 ps and then to 100 K, and relaxed it. r²SCAN at 500 eV (PAW, Γ point, dipole correction) then relaxed it for up to 12 steps, towards 0.12 eV/Å. Atoms tagged 0 stayed where the potentials put them, and those tagged 2 moved as one body. The undoped stacks' and crystalline oxides' values were calculated beforehand in the DFT code, with the same PAW files. A threshold shift is the vacuum step of a blank, which is the same stack with a layer of HfO₂, less this stack's. The blank's layer has as many cations as this one. What HSE06 adds to the blank is taken from a blank with eight. No cell was tested for whether bonds still join the silica to the hafnia.", "check_against_measurements": "At this dose the method failed its check. With La, Al and Y, mean shifts from the blank were 0.165 V off, where predicting no shift gives 0.166, though the three came out in the measured order. From the stack with no layer, which wasn't the check's zero, they were 0.05 V off. The measured values were interpolated or scaled from other doses, and the other elements and quantities are unchecked at this one. No measured shift was compared for Ca.", "limits": "There is no silicon channel, gate metal or fixed charge, and the layer was put at the interface by hand. The potentials have no explicit long-range electrostatics. PET-MAD's energies favour large dipoles more than r²SCAN's do, so it probably exaggerates differences between layers. The slab's free faces can set its gap. The melt's height is fixed by an assumed volume for each oxide, which the added thickness mostly repeats.", "note": "This is one small glass. Its step scatters from glass to glass by 0.6 to 1.2 V, depending on the layer, so only the mean of many is a prediction. A state's shares are as the DFT code divides it among the atoms, and another division would give other shares.", "zero_of_the_shifts": "The blank only adds HfO₂ to HfO₂, which should shift nothing, yet its vacuum step lies 0.21 ± 0.05 V from that of the stack with no layer, for an unknown cause. So the zero of these shifts is unsure by about that much, and those from the blank were mostly more negative than the measured ones.", "threshold_shift_of_all_cells_V": {"mean": -0.455, "standard_error": 0.08, "cells": 128, "mean_from_the_stack_with_no_layer": -0.241}, "r2SCAN": {"vacuum_step_hafnia_less_silica_eV": -0.852, "slab_gap_eV": 3.907, "highest_filled_state_shares": {"Si": 0.0, "O": 0.92, "Hf": 0.06, "Ca": 0.02}, "lowest_empty_state_shares": {"Si": 0.01, "O": 0.42, "Hf": 0.57, "Ca": 0.0}, "threshold_shift_V": -0.328, "largest_force_left_eV_per_angstrom": 1.34, "dopants": {"Ca": {"effective_coordination_number": 5.61, "oxygen_bond_angstrom": 2.353, "share_of_its_oxygens_on_Si": 0.4, "share_of_its_oxygens_on_Hf": 0.8}}, "Si_O_Si_bridges": 45, "oxygens_on_one_Si": 6, "O_O_bonds": 0}, "structure_from_the_learned_potentials": {"cell_angstrom": [10.5, 10.5, 27.0], "elements": "Si O O O O O O O O O Si Si O Si O O O O O Si O O Si Si Si O O Si O O O O O Si Si Si Si O O O Si O Si O O Si O Si O O O O O O O Si Si O O Si O Si Si O O Si O O O O O Si Hf Hf O Hf Hf O O O Hf O Hf O O O O O O O O O O O Hf Hf O O O O O O O O O O O Hf O O O Hf O Hf Hf O Hf O O Hf O Hf Hf O O Hf O O Hf O O Hf Hf O Hf O O O Hf O Hf O O Hf O Ca O Ca O O Ca Ca", "tags": "01001000000011111010000110011010001111010101011010101011001001100001111011121212221222222221112211222112122112121211121212221112211121211112122111111111", "positions_angstrom": [[1.001, 0.464, 6.044], [0.641, 9.143, 9.824], [0.733, 9.462, 5.418], [10.414, 1.648, 5.703], [2.735, 7.426, 9.509], [9.079, 9.995, 8.382], [3.467, 5.588, 7.257], [7.79, 6.24, 5.056], [2.524, 7.428, 5.431], [0.857, 7.606, 7.369], [3.625, 1.691, 6.508], [9.263, 5.832, 5.639], [9.894, 1.616, 12.048], [2.838, 6.608, 12.317], [7.474, 0.888, 11.996], [8.26, 3.618, 11.992], [8.621, 6.263, 11.754], [1.061, 4.887, 7.606], [1.892, 0.241, 12.034], [0.24, 6.236, 7.999], [2.949, 3.075, 6.995], [9.174, 3.035, 7.736], [0.988, 7.881, 5.767], [8.874, 4.844, 11.075], [1.57, 4.128, 10.812], [4.939, 6.402, 5.108], [7.831, 2.153, 5.678], [0.858, 1.331, 11.432], [0.276, 6.587, 9.577], [4.55, 7.909, 7.188], [4.586, 1.169, 10.413], [6.599, 3.22, 7.736], [0.977, 0.293, 7.65], [2.572, 4.368, 7.869], [8.431, 2.072, 11.466], [0.092, 10.378, 8.915], [8.505, 7.262, 13.125], [7.402, 9.248, 10.291], [10.41, 6.859, 5.047], [3.55, 10.093, 14.276], [3.802, 6.824, 6.223], [8.088, 2.208, 9.867], [9.294, 2.764, 6.112], [8.141, 4.747, 9.586], [5.089, 1.95, 5.84], [4.226, 7.83, 10.035], [2.489, 4.1, 9.469], [7.906, 3.385, 8.713], [1.741, 2.722, 11.607], [3.947, 0.714, 7.741], [4.14, 7.373, 11.628], [9.305, 6.053, 7.263], [0.418, 1.131, 9.878], [6.349, 5.993, 7.218], [2.446, 5.105, 11.806], [7.142, 9.798, 11.818], [7.565, 9.588, 8.712], [6.233, 4.165, 5.281], [9.953, 7.344, 13.76], [6.339, 5.727, 5.612], [6.504, 0.295, 8.486], [4.897, 0.353, 9.058], [1.276, 7.727, 10.159], [2.498, 0.951, 5.596], [7.126, 8.416, 7.693], [6.422, 2.822, 6.149], [9.533, 4.225, 5.387], [10.484, 4.431, 10.835], [5.473, 6.998, 9.44], [4.172, 2.195, 13.311], [4.461, 9.345, 9.597], [5.906, 7.376, 7.923], [0.013, 10.491, 16.356], [7.268, 0.122, 16.752], [1.992, 4.133, 16.079], [8.827, 7.041, 21.525], [5.293, 8.185, 17.756], [1.823, 8.295, 19.94], [3.905, 1.849, 17.252], [1.826, 0.32, 20.135], [3.576, 9.707, 20.424], [5.325, 8.295, 19.942], [8.854, 7.904, 17.816], [0.079, 5.891, 21.948], [3.576, 3.084, 21.895], [8.826, 5.568, 20.139], [0.076, 8.331, 21.897], [5.324, 3.044, 19.939], [7.072, 3.083, 21.895], [7.075, 8.333, 21.9], [3.577, 0.644, 21.949], [8.077, 8.82, 12.679], [3.544, 4.301, 18.257], [6.988, 7.121, 17.815], [3.576, 4.456, 20.424], [0.076, 9.706, 20.427], [0.159, 3.928, 18.178], [8.693, 9.311, 16.306], [0.076, 3.082, 21.893], [7.075, 0.644, 21.953], [1.826, 3.046, 19.939], [3.508, 9.513, 18.131], [7.026, 9.625, 18.37], [3.576, 5.893, 21.951], [5.067, 4.401, 16.11], [8.825, 8.295, 19.942], [5.328, 0.32, 20.135], [2.045, 2.928, 17.7], [5.447, 9.819, 16.289], [5.325, 5.57, 20.136], [9.123, 1.208, 17.239], [7.075, 9.706, 20.429], [4.939, 7.135, 16.021], [1.827, 7.04, 21.522], [8.655, 3.07, 17.721], [0.085, 9.333, 18.259], [3.378, 0.038, 16.244], [8.825, 0.319, 20.14], [1.569, 7.552, 11.783], [5.326, 1.791, 21.522], [1.576, 1.273, 16.738], [8.826, 1.791, 21.524], [5.325, 7.041, 21.525], [7.074, 5.894, 21.949], [10.436, 0.136, 14.514], [3.979, 0.588, 12.382], [5.601, 9.721, 12.354], [0.076, 0.643, 21.949], [1.827, 1.792, 21.522], [9.119, 6.673, 16.289], [1.753, 9.246, 16.182], [3.562, 5.75, 16.54], [7.074, 4.457, 20.424], [3.595, 6.959, 18.145], [0.077, 4.456, 20.423], [1.744, 6.644, 16.311], [7.067, 4.238, 18.308], [6.803, 2.065, 16.974], [1.763, 8.038, 17.86], [1.828, 5.57, 20.132], [0.093, 5.462, 16.658], [3.572, 8.334, 21.894], [8.825, 3.045, 19.94], [5.33, 3.236, 17.691], [3.216, 6.415, 13.848], [1.0, 8.961, 13.705], [0.117, 6.737, 18.267], [7.127, 5.692, 15.875], [7.178, 6.786, 13.949], [9.054, 4.123, 16.153], [2.91, 3.792, 13.811], [5.211, 8.037, 13.937]]}, "structure_after_r2SCAN": {"cell_angstrom": [10.5, 10.5, 27.0], "elements": "Si O O O O O O O O O Si Si O Si O O O O O Si O O Si Si Si O O Si O O O O O Si Si Si Si O O O Si O Si O O Si O Si O O O O O O O Si Si O O Si O Si Si O O Si O O O O O Si Hf Hf O Hf Hf O O O Hf O Hf O O O O O O O O O O O Hf Hf O O O O O O O O O O O Hf O O O Hf O Hf Hf O Hf O O Hf O Hf Hf O O Hf O O Hf O O Hf Hf O Hf O O O Hf O Hf O O Hf O Ca O Ca O O Ca Ca", "tags": "01001000000011111010000110011010001111010101011010101011001001100001111011121212221222222221112211222112122112121211121212221112211121211112122111111111", "positions_angstrom": [[1.001, 0.464, 6.044], [0.601, 9.162, 9.809], [0.733, 9.462, 5.418], [10.414, 1.648, 5.703], [2.685, 7.463, 9.466], [9.079, 9.995, 8.382], [3.467, 5.588, 7.257], [7.79, 6.24, 5.056], [2.524, 7.428, 5.431], [0.857, 7.606, 7.369], [3.625, 1.691, 6.508], [9.263, 5.832, 5.639], [9.969, 1.873, 11.975], [2.754, 6.65, 12.251], [7.63, 0.9, 12.049], [8.234, 3.705, 11.949], [8.773, 6.326, 11.62], [1.061, 4.887, 7.606], [1.875, 0.216, 11.847], [0.24, 6.236, 7.999], [2.949, 3.075, 6.995], [9.174, 3.035, 7.736], [0.988, 7.881, 5.767], [8.932, 4.863, 11.011], [1.625, 4.123, 10.804], [4.939, 6.402, 5.108], [7.831, 2.153, 5.678], [0.869, 1.376, 11.366], [0.238, 6.591, 9.566], [4.55, 7.909, 7.188], [4.579, 1.19, 10.432], [6.599, 3.22, 7.736], [0.977, 0.293, 7.65], [2.572, 4.368, 7.869], [8.461, 2.153, 11.46], [0.073, 10.395, 8.9], [8.446, 7.194, 13.024], [7.442, 9.268, 10.294], [10.41, 6.859, 5.047], [3.356, 9.712, 13.811], [3.802, 6.824, 6.223], [8.046, 2.224, 9.875], [9.294, 2.764, 6.112], [8.181, 4.763, 9.539], [5.089, 1.95, 5.84], [4.181, 7.856, 9.974], [2.553, 4.159, 9.469], [7.906, 3.385, 8.713], [1.873, 2.689, 11.508], [3.947, 0.714, 7.741], [4.053, 7.407, 11.561], [9.305, 6.053, 7.263], [0.355, 1.164, 9.837], [6.349, 5.993, 7.218], [2.46, 5.114, 11.817], [7.27, 9.82, 11.83], [7.565, 9.588, 8.712], [6.233, 4.165, 5.281], [9.83, 7.004, 13.917], [6.339, 5.727, 5.612], [6.504, 0.295, 8.486], [4.899, 0.384, 9.07], [1.225, 7.746, 10.119], [2.498, 0.951, 5.596], [7.126, 8.416, 7.693], [6.422, 2.822, 6.149], [9.533, 4.225, 5.387], [10.535, 4.405, 10.795], [5.447, 7.014, 9.435], [3.747, 1.784, 13.896], [4.442, 9.375, 9.597], [5.906, 7.376, 7.923], [-0.264, 11.123, 15.804], [6.952, 0.802, 16.197], [1.705, 4.769, 15.567], [8.478, 7.771, 21.004], [4.952, 8.843, 17.299], [1.474, 9.026, 19.42], [3.532, 2.478, 16.738], [1.478, 1.051, 19.615], [3.227, 10.438, 19.904], [4.977, 9.026, 19.422], [8.487, 8.641, 17.358], [-0.27, 6.622, 21.428], [3.227, 3.815, 21.375], [8.477, 6.299, 19.618], [-0.273, 9.061, 21.377], [4.975, 3.775, 19.419], [6.723, 3.814, 21.374], [6.726, 9.064, 21.38], [3.228, 1.375, 21.428], [8.27, 8.809, 12.62], [3.187, 4.96, 17.748], [6.64, 7.847, 17.572], [3.227, 5.186, 19.904], [-0.273, 10.436, 19.906], [-0.204, 4.633, 17.584], [8.359, 9.972, 15.784], [-0.272, 3.813, 21.373], [6.726, 1.374, 21.433], [1.478, 3.776, 19.419], [3.259, 10.267, 17.642], [6.728, 10.378, 17.849], [3.228, 6.624, 21.431], [4.636, 4.87, 15.574], [8.476, 9.026, 19.422], [4.979, 1.05, 19.614], [1.625, 3.62, 17.166], [5.15, 10.408, 15.773], [4.976, 6.3, 19.615], [8.807, 1.922, 16.524], [6.727, 10.436, 19.908], [4.787, 7.578, 15.713], [1.479, 7.771, 21.002], [8.354, 3.741, 17.175], [-0.255, 10.083, 17.733], [3.168, 0.66, 15.678], [8.476, 1.05, 19.619], [1.458, 7.541, 11.745], [4.978, 2.521, 21.002], [1.222, 1.996, 16.102], [8.477, 2.522, 21.004], [4.976, 7.771, 21.004], [6.725, 6.625, 21.428], [10.318, 0.237, 13.981], [3.87, 0.49, 12.391], [5.71, 9.823, 12.319], [-0.272, 1.374, 21.429], [1.478, 2.523, 21.002], [8.517, 7.321, 15.925], [1.528, 9.946, 15.779], [3.175, 6.368, 16.019], [6.726, 5.187, 19.904], [3.195, 7.662, 17.614], [-0.272, 5.187, 19.903], [1.423, 7.374, 15.69], [6.712, 4.895, 17.766], [6.454, 2.702, 16.515], [1.417, 8.684, 17.37], [1.48, 6.301, 19.612], [-0.384, 6.245, 15.826], [3.223, 9.065, 21.374], [8.476, 3.776, 19.42], [4.948, 3.801, 17.247], [3.137, 6.547, 13.776], [0.958, 8.943, 13.688], [-0.225, 7.469, 17.596], [6.683, 6.193, 15.727], [6.982, 6.773, 13.56], [8.65, 4.775, 15.585], [3.109, 3.918, 13.968], [5.106, 8.097, 13.609]]}, "run_times": ["melt and quench of 2 cells with the learned potential PET-MAD, 64 runs (152 atoms): 1,801 to 5,402 s each on 4 vCPUs (AMD EPYC, Intel Xeon).", "r²SCAN relaxation, 128 runs (152 atoms): 85 to 883 s each on 16 vCPUs (AMD EPYC, Intel Xeon).", "HSE06 single point, 4 runs (152 atoms): 352 to 643 s each on 16 vCPUs (AMD EPYC, Intel Xeon)."]}